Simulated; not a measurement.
{"formula": "Sn7GeO16", "space_group": "Immm", "property": "point defect", "of": {"defect": "Al on Sn's site", "site": ["Sn", "2a", 0, 0, 0]}, "method": {"name": "HSE06 supercell at one k-point, with the atoms held where r²SCAN left them after a search in PBEsol, and corrected for its size", "program": "VASP 6.6.1, with our DFT code for the band gap and the permittivities, and pydefect 0.10.1 for the correction", "known_error": "Only two deep acceptors' levels were checked, which were 0.06 and 0.13 eV deeper than measured; it binds localised holes less deeply than our study in r²SCAN, by up to 2 eV in the widest gaps."}, "notes": ["VASP then ran HSE06 on four of the defect's structures and on the perfect cell, with the atoms held. Those are the states that were stable in r²SCAN or might become so, and the hybrid hasn't tested any other charge. The valence-band top is the perfect cell's highest level, moved by r²SCAN's step from its k-point to the true top, and the gap of 2.8 eV is HSE06's by our DFT code. These values leave out spin–orbit coupling, which hardly changes the ground state's gap.", "This Al has no valence electron left to give once the defect's charge is −1, so at +1 the further holes are on the host's atoms, some of which may have formed a new bond. Only the nearest neighbours are listed, so longer bonds may be left out.", "The remaining notes are on the crystal's structure and ground state.", "The gap of an oxide of Zn, Cd, In or tetravalent Sn in r²SCAN is often half the real one."], "caution": "Some of these results are doubtful; see the notes after them.", "values": {"host_band_gap_eV": 2.84, "stable_charges": [1, 0, -1], "further_charges_may_be_stable": true, "transition_levels": [{"charges": "+1/0", "above_valence_band_eV": 0.28, "below_conduction_band_eV": 2.55}, {"charges": "0/-1", "above_valence_band_eV": 0.63, "below_conduction_band_eV": 2.21}]}, "structure": {"cell": {"a": 6.671, "b": 6.682, "c": 12.634}, "sites": [["Sn", "2a", 0, 0, 0], ["Sn", "4i", 0, 0, 0.2544], ["Sn", "4j", 0.5, 0, 0.1233], ["Sn", "4j", 0.5, 0, 0.3765], ["Ge", "2c", 0.5, 0.5, 0], ["O", "4e", 0.3035, 0, 0], ["O", "4f", 0.2051, 0.5, 0], ["O", "8l", 0, 0.1872, 0.3849], ["O", "8l", 0, 0.1944, 0.1268], ["O", "8m", 0.3064, 0, 0.2491]], "relaxed_in": "r²SCAN", "starting_structure": "an ordered model of a disordered alloy, made by putting other elements into a structure from the Materials Project or the Crystallography Open Database and relaxing it with the learned potential PET-OMat"}, "ground_state": {"method": "r²SCAN", "program": "our DFT code", "energy_above_hull_meV_per_atom": 20, "magnetic_order": "none"}, "notes_on_the_results": {"notes": ["Charges from +1 to −1 were calculated, in a supercell of 120 atoms whose images lie 12.3 Å apart. There, at one mean-value k-point, away from Γ, VASP relaxed eleven defect structures with PBEsol, and then, with r²SCAN, the best at each charge that the defect held. A relaxation stops, often at its first step in the second functional, once it is predicted to gain under 4 meV more in the first or 8 meV in the second, and that gain is counted. One that runs out of steps may have up to 50 meV left. The size correction (after Kumagai and Oba) uses a static permittivity of 9.9 to 13.1 by axis. Of three sites it is on the one that is lowest at a charge of −1, by 0.01 and 0.13 eV in PBEsol. Its other charges were started only there, and on another site its levels may differ. Of the four sites that Sn has, only three were calculated.", "As the Fermi level rises through the gap, the defect's charge goes from +1 to 0, then −1. (+1/0) lies 0.28 eV above the valence-band top and 2.55 eV below the conduction-band bottom. (0/−1) lies 0.63 eV above the valence-band top and 2.21 eV below the conduction-band bottom.", "Counting from the valence-band top, the study from r²SCAN's energies, in the same gap, has (0/−1) at 0.97 eV. That study's energy at a charge of 0 isn't plain r²SCAN's, whose self-interaction tends to spread a carrier. The trapped hole's energy is taken from its orbital, as calculated in the same structure without that carrier.", "At a charge of −1, it has 6 O at 1.92 to 1.95 Å, where Sn had 6 O at 2.02 to 2.06 Å. At a charge of 0, with one unpaired electron and 70% of the atoms' spin on one O, it has 6 O at 1.84 to 2.02 Å, where Sn had 6 O at 2.02 to 2.06 Å. At a charge of +1, it has 6 O at 1.79 to 2.03 Å, where Sn had 6 O at 2.02 to 2.06 Å, and lies 0.3 Å off the site, and one O atom has moved 0.9 Å off its site.", "At a charge of +1, HSE06 leaves a force of 1.1 eV/Å, net of any in the perfect cell, on an atom, so that state might gain up to some tenths of an eV by relaxing. With self-interaction taken out, the study in r²SCAN traps a hole 0.97 eV from the valence-band top, at a charge of 0. Methods can differ by half an eV or more on such a carrier, even on one structure.", "No starting structure put a second hole into the first one's distortion, so a state with two may lie lower than any here, which would deepen its level or add one.", "In the study in r²SCAN, the last hole at a charge of +1 is bound hardly more deeply, if at all, than one that traps itself in the perfect crystal, which gains 0.26 eV with its self-interaction avoided. So it may belong or pass to the host, and that charge may not be stable. HSE06 often makes so wide a gap too narrow, by a few tenths of an eV or, in the widest, by over 2 eV, so levels may lie further from one edge or both than is given, and one just inside the true gap may be missed."]}, "run_times": {"this_property": ["Our DFT code, r²SCAN single point (24 atoms, 32 k-points): 11 s on 4 vCPUs (AMD EPYC).", "Our DFT code, HSE06 single point (24 atoms, 32 k-points): 51 s on 16 vCPUs (AMD EPYC).", "Our DFT code, r²SCAN single point with band energies (24 atoms, 75 k-points, bands at 4 k-points): 14 s on 4 vCPUs (AMD EPYC).", "Our DFT code, r²SCAN DFPT Γ-point phonons, permittivity and Born charges with their ground state (24 atoms, 72 k-points, further k-points of its own for the field's response): 2.2 min on 16 vCPUs (AMD EPYC).", "pydefect, finite-size charge corrections, 17 runs: 2 to 4 s each on 4 vCPUs (AMD EPYC), summing to 49 s.", "Its runs, timed or not, include those on the perfect crystal, and the semilocal search for the defect's structures."]}}